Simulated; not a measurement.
{"title": "Selective deposition: binding and first reactions of BuSH [butanethiol] on Cu₂O(100) with 5.6 bridging OH per nm² (a model of copper's native oxide)", "notation": "A star marks what is bound to the surface.", "series": [{"series": "Selective deposition: BuSH [butanethiol] on each surface", "what_changes": "the surface"}, {"series": "Selective deposition: each inhibitor on Cu₂O(100) with 5.6 bridging OH per nm² (a model of copper's native oxide)", "what_changes": "the inhibitor"}], "method": {"slab": "The slab was cut from the bulk crystal, with 4 planes of Cu, and an H on each outer O of both sides, so that every Cu is Cu(I) with two bonds. The whole slab was relaxed, and its lower half then held. Three anneals of 1.5 ps from 550 K in r²SCAN+rVV10 found no lower form. For this record DFT relaxed all but the 56 held atoms of the slab's 120 (Cu₆₄H₁₆O₄₀), in a periodic cell of 11.96 by 11.96 Å at 90° (1.43 nm²) that is 30 Å high.", "dft": "Plane-wave PAW DFT, with a cutoff of 540 eV (around which the plane waves fade out), the Γ point alone, Gaussian smearing of 0.01 eV and a dipole correction. Each gas is one molecule in a box, at the same cutoff. Structures were converged on r²SCAN+rVV10's own forces, to 0.03 eV/Å unless a doubt says otherwise, by our optimiser, in which a learned potential only chooses the next point. Each energy is then a single point with a search for lower electronic states, magnetic ones included. The values in HSE06-D3(BJ), optB88-vdW and rev-vdW-DF2 are such single points on r²SCAN+rVV10's structures, and not those methods' own minima or saddles. ωB97M-V was run only where r²SCAN+rVV10 gives the slab a gap of over 1.2 eV in all the states concerned.", "search_for_poses": "Poses of the whole molecule were proposed by the learned potential PET-MAD-S 1.6.0 and another learned potential, from 240 starts and by brief heating. DFT relaxed 7 of the lowest. The bound state is the lowest that stayed whole, of those and of the reactions' own starts, and a lower one may exist.", "search_for_reactions": "The sorts of reaction were chosen by rule, from the molecule's groups and the face's sites. Each was searched with the potential PET-MAD (PET-MAD-S 1.6, learned from r²SCAN without spin), with D3(BJ) added, from many docked starts at a few sites of each kind and from the lowest poses, by climbing from half-made bonds and by driving them. A second search with a learned potential proposed further paths. DFT followed the likeliest paths of the likeliest sorts, going by their tops and by how firmly their products are held. A product is its own path's, and a lower one may lie at another site. A saddle has a negative curvature in DFT, and was followed down on both sides. No barrier was searched for between the gas, the bound state and a path's own start. A lower path, or another reaction altogether, may exist.", "warnings": "The optimiser's points go through the program's interface for dynamics, which can warn of a trajectory's energy whenever the search jumps to an unrelated structure. A real change of electronic state at a given structure shows against its single point, and is then listed as a doubt.", "states": "All of these are r²SCAN+rVV10's, unless a key names another method. An atom's number is its place in the cell, and a bonded neighbour is any atom within about 1.3 times the sum of the covalent radii, which at a saddle can be a mere contact. Energies count from the surface before the step, with any arriving gas far away. An imaginary wavenumber is from DFT's curvature along a direction that the optimiser's model gave, so its size is a lower limit. A slab's gap and edges are those of the whole thin slab at its k-points, surface states and underside included, so they aren't the material's own. Where a molecule has no bound empty level, its LUMO is a state of its box. The dipole is the whole cell's, and is positive where its positive end is on top. Lists of vibrations hold the other atoms still, and so can give a smaller imaginary one. Positions are those of the molecule and the atoms that hold it, with the vacuum along +z."}, "known_errors": ["This method's transition states missed our check against measurements: r²SCAN+rVV10 put 18 of 19, mostly of small molecules on silicon and metals, lower against the gas than experiments do, and was off by 0.38 eV on average (76% of their mean size, or 3.7 decades in a rate at 250 °C), and rev-vdW-DF2 by 0.30 eV (59%). A second check judged r²SCAN+rVV10's mean errors by pass marks that we fixed beforehand. Its measurements are mostly of small molecules, and its desorptions mostly of weakly bound ones, near 200 K. The 55 free-energy barriers to desorption from metals were 22% off, mostly too high, which passes, but is no better than guessing one value for all (rev-vdW-DF2 was 30% off, mostly too low, and misses). Without Au and Ag r²SCAN+rVV10's error is 32%, which would miss. The 31 on bare oxides and graphite were 18% off, which passes (rev-vdW-DF2 was 29% off, and misses). The 20 prefactors of desorption were 1.5 decades off, mostly too high, which only just passes, but is no better than guessing one value for all. The 16 free-energy barriers to a first reaction on metals were 26% off, mostly too low, which misses (rev-vdW-DF2 was 26% off, mostly too low, and misses). The 14 free-energy barriers to a layer's decomposition on metals were 51% off, mostly too high, which misses, and is no better than guessing one value for all (rev-vdW-DF2 was 50% off, and misses). The worst was four times too high, in a perfect layer that left its fragments no free site, and 3 more layers gave no value. The 10 chances that a precursor reacts at a collision were 4.2 decades off, too high in 8, which misses, and is no better than guessing one value for all (rev-vdW-DF2 was 4.0 decades off, too high in 8, and misses). About half of those references are our estimates from the dose that saturates a face, whereas the calculation is for its best site. The 12 chances that H₂ or CH₄ reacts at a collision with a metal were 1.6 decades off, too high in 12, which passes (rev-vdW-DF2 was 1.0 decades off, too high in 10, and passes). The 43 full layers' densities were 27% off, which misses. On metals the outcome was right for 42 of 43 molecules that react on heating, and 18 of 27 that leave whole, which misses. Another 5 of its slowest cases hadn't ended. No rate was checked for a precursor of Mo, Ru or Hf, on a native oxide, or for any precursor on a layer.", "In r²SCAN+rVV10, 39 bound states moved by 0.02 eV on average (1% of the binding), and by 0.2 eV at most. The tops of 34 fastest reactions moved by 0.11 eV (11% of the barrier): four were lower by 0.1 to 0.5 eV, and three were higher, the worst by 0.8 and 1.2 eV. Once a slower reaction's top fell by 0.5 eV, which made it the fastest. Both searches share their potentials and their rules for sites, so they can miss the same path.", "Outside the rates, energies are electronic ones, extrapolated to no smearing, with no zero-point, thermal or entropy terms and no spin–orbit coupling. They hold for this slab and coverage, and the slab's size wasn't varied for this case.", "The face is one ideal slab, without steps, defects or impurities other than any that its description names, and it carries one such molecule in each cell.", "These are calculated steps on ideal slabs, and no forecast of whether or where a film grows, even where the methods agree. A rule that we built on such steps called 22 of 50 published cases of selective deposition rightly (44%), where always saying “no selectivity” gets 25."], "doubts": ["A real native oxide is disordered, can have Cu(II) at its top, and has the metal beneath it. This slab has none of those, and no Cu that lacks a bond."], "binding": {"value": {"quantity": "adsorption energy, which is negative where it binds. With its sign turned it's the barrier to desorption, if none lies in the way of adsorption", "eV": {"r²SCAN+rVV10": -0.78, "HSE06-D3(BJ)": -0.86, "optB88-vdW": -0.83, "rev-vdW-DF2": -0.67}, "agreement": "The slab's 4 methods with dispersion agree on the sign, and span 0.19 eV, or 24% of r²SCAN+rVV10's value."}, "relaxed_poses_above_the_lowest_in_r²SCAN+rVV10_eV": "0.00, 0.00, 0.00, 0.01, 0.02, 0.06, 0.15. These are the relaxations' own energies, before any search for a lower magnetic state.", "held_by": "1 hydrogen bond between its S and the face's H and 1 hydrogen bond between its H and the face's O", "shortest_distances_Å": {"its S to the face's H": 2.3, "its H to the face's O": 2.15}, "states": {"the surface alone": {"bonded_neighbours_Å": {"O98": "H114 0.97, Cu90 1.85, Cu82 1.85", "H113": "O97 0.97"}, "bader_charges_e": {"O98": -1.16, "H113": 0.57}, "gap_eV": {"r²SCAN+rVV10": 1.15, "HSE06-D3(BJ)": 2.39}, "band_edges_from_the_vacuum_eV": {"r²SCAN+rVV10": {"highest_filled": -4.16, "lowest_empty": -3.0}, "HSE06-D3(BJ)": {"highest_filled": -4.9, "lowest_empty": -2.51}}, "dipole_e_Å": 0.01}, "the free molecule": {"bonded_neighbours_Å": {"S125": "H135 1.34, C124 1.82", "H135": "S125 1.34"}, "bader_charges_e": {"S125": 0.0, "H135": -0.06}, "homo_lumo_gap_eV": {"r²SCAN+rVV10": 5.37, "HSE06-D3(BJ)": 5.76}}, "the bound molecule": {"bonded_neighbours_Å": {"O98": "H114 0.97, Cu82 1.85, Cu90 1.86", "H113": "O97 0.98", "S125": "H135 1.35, C124 1.83", "H135": "S125 1.35"}, "bader_charges_e": {"O98": -1.17, "H113": 0.58, "S125": -0.08, "H135": 0.03, "sum over the atoms from the gas": 0.01}, "gap_eV": {"r²SCAN+rVV10": 1.15, "HSE06-D3(BJ)": 2.4}, "dipole_e_Å": -0.01}}, "vibrations": {"method": "r²SCAN+rVV10, harmonic, with imaginary wavenumbers written as negative", "moving_atoms": "C4H11OS", "zero_point_energy_less_the_reactants_eV": 0.03, "wavenumbers_per_cm": [3715, 3096, 3085, 3078, 3046, 3016, 3013, 3008, 2996, 2948, 2590, 1507, 1489, 1487, 1459, 1445, 1400, 1374, 1330, 1307, 1296, 1261, 1230, 1123, 1103, 1065, 1012, 980, 886, 871, 835, 790, 742, 655, 644, 500, 473, 440, 416, 301, 274, 239, 180, 156, 132, 98, 73, 59, 50, 37, 33]}, "positions_Å": "Cu82 5.97 10.44 13.83; Cu90 5.99 7.58 13.85; O97 2.77 5.98 15.03; O98 5.97 9.02 15.02; H113 3.47 6.03 15.71; H114 6.80 9.04 15.52; C121 9.24 8.63 18.14; C122 8.01 8.06 17.43; C123 7.64 6.67 17.92; C124 6.51 6.01 17.15; S125 4.87 6.79 17.37; H126 9.07 8.72 19.21; H127 10.11 7.99 17.99; H128 9.49 9.62 17.75; H129 8.22 7.99 16.36; H130 7.16 8.73 17.57; H131 8.52 6.01 17.83; H132 7.39 6.70 18.99; H133 6.36 4.98 17.48; H134 6.74 5.98 16.08; H135 5.08 7.87 16.59"}, "reactions": [{"sort": "condensation of its S–H with the face's O–H group", "equation": "OH* + BuSH → SBu* + H₂O", "reacting_bonds": {"where_the_path's_search_began": "in place of an OH bonded to two Cu, with the molecule's hydrogen going straight to the OH", "bonds_to_form": ["H135–O102", "Cu94–S125"], "bonds_to_break": ["S125–H135"], "bonds_free_to_break_or_stay": ["Cu86–O102", "Cu94–O102"]}, "outcome": "Two saddles were found on the path.", "values": [{"quantity": "barrier, from the bound molecule to the highest saddle", "eV": {"r²SCAN+rVV10": 0.52, "HSE06-D3(BJ)": 0.65, "optB88-vdW": 0.61, "rev-vdW-DF2": 0.56}, "agreement": "The slab's 4 methods with dispersion span 0.13 eV, or 25% of r²SCAN+rVV10's value."}, {"quantity": "energy of the highest saddle, from the reactants apart", "eV": {"r²SCAN+rVV10": -0.26, "HSE06-D3(BJ)": -0.21, "optB88-vdW": -0.22, "rev-vdW-DF2": -0.1}, "agreement": "The slab's 4 methods with dispersion agree on the sign, and span 0.16 eV, or 62% of r²SCAN+rVV10's value."}, {"quantity": "energy of the path's last minimum, from the reactants apart. It lies near or above the products apart, and no barrier between the two is known", "eV": {"r²SCAN+rVV10": -0.81, "HSE06-D3(BJ)": -0.81, "optB88-vdW": -0.69, "rev-vdW-DF2": -0.59}, "agreement": "The slab's 4 methods with dispersion agree on the sign, and span 0.22 eV, or 27% of r²SCAN+rVV10's value."}, {"quantity": "reaction energy with the by-product in the gas, from the reactants apart", "eV": {"r²SCAN+rVV10": -1.26, "HSE06-D3(BJ)": -1.45, "optB88-vdW": -1.21, "rev-vdW-DF2": -1.16}, "agreement": "The slab's 4 methods with dispersion agree on the sign, and span 0.29 eV, or 23% of r²SCAN+rVV10's value."}], "states": [{"state": "the path's start", "is": "a minimum", "energy_eV": -0.76, "lengths_Å": {"H135–O102": 2.2, "Cu94–S125": 3.81, "S125–H135": 1.35, "Cu86–O102": 1.85, "Cu94–O102": 1.86}, "bonded_neighbours_Å": {"Cu86": "O75 1.83, O102 1.85, Cu94 2.78", "Cu94": "O73 1.84, O102 1.86, Cu86 2.78", "O102": "H118 0.97, Cu86 1.85, Cu94 1.86", "S125": "H135 1.35, C124 1.83", "H135": "S125 1.35"}, "bader_charges_e": {"Cu86": 0.58, "Cu94": 0.59, "O102": -1.16, "S125": -0.08, "H135": 0.03, "sum over the atoms from the gas": 0.01}, "gap_eV": {"r²SCAN+rVV10": 1.15, "HSE06-D3(BJ)": 2.4}, "dipole_e_Å": -0.01}, {"state": "saddle 1", "is": "a saddle", "energy_eV": -0.27, "lengths_Å": {"H135–O102": 2.42, "Cu94–S125": 2.34, "S125–H135": 1.35, "Cu86–O102": 1.82, "Cu94–O102": 1.99}, "angles_deg": {"S125–H135–O102": 105, "Cu86–O102–H135": 145, "Cu94–O102–H135": 75, "H135–S125–Cu94": 90, "O102–Cu94–S125": 89}, "imaginary_wavenumber_per_cm": 73, "bonded_neighbours_Å": {"Cu86": "O102 1.82, O75 1.83, Cu62 2.83", "Cu94": "O73 1.90, O102 1.99, S125 2.34", "O102": "H118 0.97, Cu86 1.82, Cu94 1.99", "S125": "H135 1.35, C124 1.84, Cu94 2.34", "H135": "S125 1.35"}, "bader_charges_e": {"Cu86": 0.58, "Cu94": 0.62, "O102": -1.18, "S125": -0.07, "H135": 0.02}, "gap_eV": {"r²SCAN+rVV10": 1.14, "HSE06-D3(BJ)": 2.38}, "dipole_e_Å": 0.3}, {"state": "intermediate 1", "is": "a minimum", "energy_eV": -0.32, "lengths_Å": {"H135–O102": 2.47, "Cu94–S125": 2.19, "S125–H135": 1.35, "Cu86–O102": 1.82, "Cu94–O102": 2.08}}, {"state": "saddle 2", "is": "a saddle", "energy_eV": -0.26, "lengths_Å": {"H135–O102": 1.63, "Cu94–S125": 2.21, "S125–H135": 1.42, "Cu86–O102": 1.82, "Cu94–O102": 2.34}, "angles_deg": {"S125–H135–O102": 141, "Cu86–O102–H135": 133, "Cu94–O102–H135": 67, "H135–S125–Cu94": 74, "O102–Cu94–S125": 78}, "imaginary_wavenumber_per_cm": 187, "bonded_neighbours_Å": {"Cu86": "O102 1.82, O75 1.83, Cu62 2.79", "Cu94": "O73 1.88, S125 2.21, Cu88 2.63, Cu85 2.66", "O102": "H118 0.97, Cu86 1.82", "S125": "H135 1.42, C124 1.84, Cu94 2.21", "H135": "S125 1.42"}, "bader_charges_e": {"Cu86": 0.59, "Cu94": 0.56, "O102": -1.18, "S125": -0.25, "H135": 0.25}, "gap_eV": {"r²SCAN+rVV10": 1.15, "HSE06-D3(BJ)": 2.38}, "dipole_e_Å": 0.22}, {"state": "the path's end", "is": "a minimum", "energy_eV": -0.81, "lengths_Å": {"H135–O102": 1.01, "Cu94–S125": 2.13, "S125–H135": 2.03, "Cu86–O102": 1.88, "Cu94–O102": 3.2}, "bonded_neighbours_Å": {"Cu86": "O75 1.83, O102 1.88, Cu91 2.73, Cu67 2.82", "Cu94": "O73 1.85, S125 2.13, Cu85 2.64, Cu88 2.66, Cu61 2.76", "O102": "H118 0.97, H135 1.01, Cu86 1.88", "S125": "C124 1.85, Cu94 2.13", "H135": "O102 1.01"}, "bader_charges_e": {"Cu86": 0.61, "Cu94": 0.45, "O102": -1.2, "S125": -0.5, "H135": 0.6}, "gap_eV": {"r²SCAN+rVV10": 1.13, "HSE06-D3(BJ)": 2.36}, "dipole_e_Å": -0.02}, {"state": "the surface after the step", "is": "a minimum", "lengths_Å": {"Cu94–S125": 2.14}, "bonded_neighbours_Å": {"Cu86": "O75 1.87, S125 2.13, Cu94 2.77, Cu70 2.80", "Cu94": "O73 1.87, S125 2.14, Cu86 2.77, Cu70 2.78, Cu85 2.81", "S125": "C124 1.85, Cu86 2.13, Cu94 2.14"}, "bader_charges_e": {"Cu86": 0.46, "Cu94": 0.46, "S125": -0.41}, "gap_eV": {"r²SCAN+rVV10": 1.17, "HSE06-D3(BJ)": 2.4}, "band_edges_from_the_vacuum_eV": {"r²SCAN+rVV10": {"highest_filled": -4.12, "lowest_empty": -2.95}, "HSE06-D3(BJ)": {"highest_filled": -4.87, "lowest_empty": -2.47}}, "dipole_e_Å": 0.05, "other_bonds_since_the_reactants": "Cu86–S125 formed"}, {"state": "the leaving gas", "is": "a molecule of H₂O", "lengths_Å": {"H135–O102": 0.96}, "bonded_neighbours_Å": {"O102": "H135 0.96, H118 0.96", "H135": "O102 0.96"}, "bader_charges_e": {"O102": -1.14, "H135": 0.57}, "homo_lumo_gap_eV": {"r²SCAN+rVV10": 7.22, "HSE06-D3(BJ)": 7.97}}], "vibrations_at_its_top": {"method": "r²SCAN+rVV10, harmonic, with imaginary wavenumbers written as negative", "moving_atoms": "C4H11CuOS", "zero_point_energy_less_the_reactants_eV": -0.03, "wavenumbers_per_cm": [3656, 3097, 3093, 3085, 3049, 3029, 3016, 3016, 3003, 2979, 1903, 1507, 1493, 1491, 1482, 1471, 1401, 1378, 1333, 1325, 1304, 1250, 1229, 1147, 1084, 1073, 1053, 1003, 924, 899, 810, 795, 746, 706, 536, 425, 391, 374, 324, 288, 252, 232, 192, 163, 153, 141, 125, 105, 85, 73, 55, 44, 11, -200]}, "positions_Å": {"saddle 2": "Cu62 1.54 8.98 11.79; O73 -0.04 6.05 12.98; O75 -0.02 11.95 12.90; Cu85 -3.26 7.33 13.90; Cu86 0.17 10.37 13.80; Cu88 0.11 4.43 13.84; Cu94 -0.73 6.82 14.55; O102 0.36 8.88 14.84; H118 1.31 8.69 14.93; C121 0.98 2.66 18.37; C122 1.30 4.11 18.03; C123 0.05 4.92 17.70; C124 0.38 6.37 17.40; S125 -1.08 7.23 16.69; H126 0.36 2.60 19.26; H127 0.44 2.18 17.55; H128 1.89 2.08 18.55; H129 1.98 4.16 17.17; H130 1.84 4.58 18.87; H131 -0.44 4.47 16.83; H132 -0.66 4.87 18.54; H133 1.19 6.44 16.68; H134 0.67 6.91 18.31; H135 -0.40 8.36 16.18", "the surface after the step": "Cu70 -1.52 8.97 11.86; O73 0.03 6.02 12.94; O75 0.01 11.94 12.92; Cu85 -3.03 7.40 13.85; Cu86 -0.20 10.37 13.90; Cu94 -0.22 7.61 13.90; C121 2.92 6.22 18.51; C122 2.67 7.58 17.86; C123 1.32 7.64 17.16; C124 1.12 8.96 16.44; S125 -0.48 9.00 15.51; H126 2.16 6.01 19.27; H127 2.87 5.43 17.77; H128 3.89 6.18 19.00; H129 3.46 7.79 17.13; H130 2.74 8.37 18.61; H131 1.26 6.82 16.43; H132 0.51 7.49 17.88; H133 1.94 9.13 15.73; H134 1.10 9.80 17.13"}}, {"sort": "scission of its S–H bond", "equation": "BuSH → SBu* + H*, by S–H scission", "reacting_bonds": {"where_the_path's_search_began": "with the molecule's H brought to an OH bonded to two Cu, and its S to a Cu atom bonded to two O, across the bond between those", "bonds_to_form": ["H135–O99", "S125–Cu91"], "bonds_to_break": ["S125–H135"], "bonds_free_to_break_or_stay": ["O99–Cu91"]}, "outcome": "One saddle was found on the path. The product has a lower form, which a learned potential found and DFT relaxed, and the way to it wasn't calculated. The reaction energy is that form's.", "values": [{"quantity": "barrier, from the bound molecule to the highest saddle", "eV": {"r²SCAN+rVV10": 0.56, "HSE06-D3(BJ)": 0.73, "optB88-vdW": 0.68, "rev-vdW-DF2": 0.64}, "agreement": "The slab's 4 methods with dispersion span 0.17 eV, or 30% of r²SCAN+rVV10's value."}, {"quantity": "energy of the highest saddle, from the reactants apart", "eV": {"r²SCAN+rVV10": -0.22, "HSE06-D3(BJ)": -0.13, "optB88-vdW": -0.15, "rev-vdW-DF2": -0.03}, "agreement": "The slab's 4 methods with dispersion agree on the sign, and span 0.19 eV, or 86% of r²SCAN+rVV10's value."}, {"quantity": "reaction energy with all the products on the surface, from the reactants apart", "eV": {"r²SCAN+rVV10": -1.74, "HSE06-D3(BJ)": -1.87, "optB88-vdW": -1.63, "rev-vdW-DF2": -1.54}, "agreement": "The slab's 4 methods with dispersion agree on the sign, and span 0.33 eV, or 19% of r²SCAN+rVV10's value."}], "notes": ["Where two minima follow each other on the path, the saddle between them wasn't located. They can differ in conformation or in bonding."], "states": [{"state": "the saddle", "is": "a saddle", "energy_eV": -0.22, "lengths_Å": {"H135–O99": 1.6, "S125–Cu91": 2.2, "S125–H135": 1.43, "O99–Cu91": 2.36}, "angles_deg": {"S125–H135–O99": 140, "Cu91–O99–H135": 67, "H135–S125–Cu91": 74, "O99–Cu91–S125": 77}, "imaginary_wavenumber_per_cm": 274, "bonded_neighbours_Å": {"Cu91": "O74 1.88, S125 2.20, Cu86 2.65, Cu81 2.70", "O99": "H115 0.97, Cu83 1.83", "S125": "H135 1.43, C124 1.84, Cu91 2.20", "H135": "S125 1.43"}, "bader_charges_e": {"Cu91": 0.57, "O99": -1.18, "S125": -0.26, "H135": 0.27, "sum over the atoms from the gas": 0.09}, "gap_eV": {"r²SCAN+rVV10": 1.14, "HSE06-D3(BJ)": 2.38}, "dipole_e_Å": 0.29}, {"state": "the settled product", "bonded_neighbours_Å": {"Cu91": "O74 1.87, S125 2.15, Cu83 2.66, Cu67 2.83", "O99": "H135 0.96, H115 0.98", "S125": "C124 1.85, Cu83 2.14, Cu91 2.15", "H135": "O99 0.96"}, "bader_charges_e": {"Cu91": 0.47, "O99": -1.19, "S125": -0.43, "H135": 0.57}, "gap_eV": {"r²SCAN+rVV10": 1.16, "HSE06-D3(BJ)": 2.39}, "dipole_e_Å": 0.1}]}], "rates": {"about": "Rates are by transition-state theory, from each named method's energies on r²SCAN+rVV10's structures, with a value for each temperature. The spread is the range of the methods' logarithms. rev-vdW-DF2 and optB88-vdW are close kin, so their agreement shows little. Gases are ideal, with their translation, rigid rotation, symmetry number and spin. Calculated vibrations are r²SCAN+rVV10's harmonic ones, of the whole molecule and of the surface's light atoms that it engages. A small imaginary one counts as real, and any under 50 cm⁻¹ is raised to that. Estimated vibrations come from a rule of ours, which turns a gas's rigid motions into soft vibrations and is fitted to calculated ones, so their prefactors are only typical ones. On 919 calculated states, most of them outside that fit, it misses the free energy's thermal part by 12% on average (about 13-fold in a rate at 280 °C), and by far more with bulky ligands, so it's shifted to match a like calculated state where there is one. Every site is taken to cover 0.2 nm², to match the calculated one, to ignore its neighbours and to trap each molecule that strikes it while it's empty. Desorption follows from that by detailed balance. “At once” marks a constant over kT/h, about 10¹³ s⁻¹, where this theory fails and no spread is given. A reaction's rate is how fast an unreacted site is converted for good, if that were its only reaction. A product can fall back until its by-product leaves, or until a further step uses it up, which is assumed to take a second. Only the time that a site spends unreacted is counted, so a rate can exceed that step's. The rate includes the wait for a molecule, so it can't exceed the collisions, and methods that all reach that limit may still differ on the barrier. Tunnelling, other conformers and a weakly bound molecule's free gliding are left out, so the spread isn't the whole error. These are single steps on an ideal face, and not rates of growth.", "celsius": [150, 250, 350, 450], "gas_pressure_Pa": 10, "log10_collisions_with_a_site_per_second": [4.4, 4.4, 4.3, 4.3], "the_whole_molecule": {"vibrations": "calculated", "entropy_of_adsorption_J_per_mol_K_at_250_C_and_1_bar": -175, "desorption": {"log10_prefactor_per_second_at_250_C": 17.3, "arrhenius_activation_energy_eV_at_250_C": {"r²SCAN+rVV10": 0.67, "rev-vdW-DF2": 0.56, "optB88-vdW": 0.73, "HSE06-D3(BJ)": 0.76}, "log10_rate_constant_per_second": {"r²SCAN+rVV10": [9.3, 10.8, 11.8, 12.6], "rev-vdW-DF2": [10.6, 11.9, 12.7, "at once"], "optB88-vdW": [8.6, 10.3, 11.4, 12.2], "HSE06-D3(BJ)": [8.2, 10.0, 11.2, 12.0], "spread": [2.4, 1.9, 1.5, null]}}, "log10_share_of_sites_taken_if_it_did_not_react": {"r²SCAN+rVV10": [-4.8, -6.4, -7.5, -8.2], "rev-vdW-DF2": [-6.1, -7.5, -8.4, -9.0], "optB88-vdW": [-4.2, -5.9, -7.1, -7.9], "HSE06-D3(BJ)": [-3.8, -5.6, -6.8, -7.7], "spread": [2.3, 1.9, 1.6, 1.3]}}, "reactions": [{"equation": "OH* + BuSH → SBu* + H₂O", "vibrations": "calculated", "over_its_transition_state_from_the_bound_molecule": {"log10_prefactor_per_second_at_250_C": 12.5, "arrhenius_activation_energy_eV_at_250_C": {"r²SCAN+rVV10": 0.48, "rev-vdW-DF2": 0.52, "optB88-vdW": 0.57, "HSE06-D3(BJ)": 0.61}, "log10_rate_constant_per_second": {"r²SCAN+rVV10": [6.8, 7.8, 8.6, 9.1], "rev-vdW-DF2": [6.3, 7.4, 8.2, 8.8], "optB88-vdW": [5.7, 7.0, 7.9, 8.5], "HSE06-D3(BJ)": [5.2, 6.6, 7.5, 8.2], "spread": [1.6, 1.2, 1.1, 0.9]}}, "log10_reverse_rate_constant_per_second": {"r²SCAN+rVV10": [7.3, 8.4, 9.2, 9.7], "rev-vdW-DF2": [8.1, 9.0, 9.7, 10.1], "optB88-vdW": [8.3, 9.2, 9.8, 10.2], "HSE06-D3(BJ)": [6.7, 7.9, 8.8, 9.4], "spread": [1.6, 1.3, 1.0, 0.8]}, "log10_chance_that_a_colliding_molecule_reacts_before_it_leaves": {"r²SCAN+rVV10": [-2.5, -3.0, -3.2, -3.4], "rev-vdW-DF2": [-4.3, -4.4, -4.5, -4.5], "optB88-vdW": [-3.0, -3.3, -3.6, -3.7], "HSE06-D3(BJ)": [-3.1, -3.4, -3.6, -3.8], "spread": [1.8, 1.4, 1.3, 1.1]}, "log10_rate_per_site_per_second_if_it_were_the_only_reaction": {"r²SCAN+rVV10": [1.9, 1.4, 1.1, 0.9], "rev-vdW-DF2": [0.1, 0.0, -0.1, -0.2], "optB88-vdW": [1.5, 1.0, 0.8, 0.6], "HSE06-D3(BJ)": [1.4, 1.0, 0.7, 0.6], "spread": [1.8, 1.4, 1.2, 1.1]}}, {"equation": "BuSH → SBu* + H*, by S–H scission", "note": "By r²SCAN+rVV10 at 350 °C its product mostly falls back, so its rate rests on the assumed further step, and would be higher if that is quicker.", "vibrations": "calculated and estimated", "over_its_transition_state_from_the_bound_molecule": {"log10_prefactor_per_second_at_250_C": 12.6, "log10_rate_constant_per_second": {"r²SCAN+rVV10": [6.7, 7.8, 8.6, 9.1], "rev-vdW-DF2": [5.7, 7.0, 7.9, 8.6], "optB88-vdW": [5.2, 6.6, 7.6, 8.3], "HSE06-D3(BJ)": [4.6, 6.1, 7.2, 7.9], "spread": [2.1, 1.7, 1.4, 1.2]}}, "log10_rate_per_site_per_second_if_it_were_the_only_reaction": {"r²SCAN+rVV10": [1.8, 1.3, 0.4, -1.4], "rev-vdW-DF2": [-0.4, -0.5, -1.2, -2.8], "optB88-vdW": [1.0, 0.7, -0.4, -2.2], "HSE06-D3(BJ)": [0.8, 0.5, 0.3, -0.6], "spread": [2.2, 1.8, 1.6, 2.2]}}]}, "run_times": ["placing of the adsorbate's starts, by geometry alone: 4 s on 4 vCPUs (Intel Xeon).", "relaxations with a learned potential, and not DFT, 2 runs (135 atoms): 2 to 39 s each on one shared H100.", "anneals by molecular dynamics, and relaxations with a learned potential, and not DFT, 3 runs (132 to 135 atoms): 43 to 62 s each on one shared H100.", "search for poses with the learned potential PET-MAD-S 1.6.0 and D3 (135 atoms): 1,177 s on 16 vCPUs (AMD EPYC).", "r²SCAN+rVV10 relaxation, with the learned potential PET-MAD choosing the steps, 14 runs (120 to 135 atoms): 49 to 274 s each on 16 vCPUs (AMD EPYC).", "r²SCAN+rVV10 single point, with a search for lower electronic states, 17 runs (120 to 135 atoms): 108 to 192 s each on 16 vCPUs (AMD EPYC).", "r²SCAN+rVV10 relaxation of a molecule in the DFT code, with the learned potential PET-MAD choosing the steps, 2 runs (3 to 15 atoms): 13 to 25 s each on 8 vCPUs (AMD EPYC).", "r²SCAN+rVV10 single point of a molecule in the DFT code, with a search for lower electronic states, 2 runs (3 to 15 atoms): 14 to 36 s each on 8 vCPUs (AMD EPYC).", "search for the step's paths with the learned potential PET-MAD and D3(BJ), 2 runs (135 atoms): 3,007 to 3,072 s each on 16 vCPUs (Intel Xeon).", "first guesses at the step's saddles with the learned potential PET-MAD and D3(BJ), 2 runs (135 atoms): 338 to 424 s each on 16 vCPUs (AMD EPYC).", "searches for saddles and their ends with a learned potential, and not DFT, 6 runs (135 atoms): 40 to 87 s each on one shared H100.", "turning groups about their bonds, with no energies, 2 runs: 2 s each on 4 vCPUs (AMD EPYC).", "checks of the proposed structures with the learned potential PET-MAD and D3(BJ), 2 runs (135 atoms): 125 to 162 s each on 8 vCPUs (Intel Xeon).", "r²SCAN+rVV10 search for saddles and their ends in the DFT code, with the learned potential PET-MAD choosing the steps, 2 runs (135 atoms): 1,874 to 2,094 s each on 16 vCPUs (AMD EPYC).", "rev-vdW-DF2 single point of a molecule in the DFT code, with a search for lower electronic states, 2 runs (3 to 15 atoms): 12 to 18 s each on 8 vCPUs (AMD EPYC).", "optB88-vdW single point of a molecule in the DFT code, with a search for lower electronic states, 2 runs (3 to 15 atoms): 18 to 24 s each on 8 vCPUs (AMD EPYC, Intel Xeon).", "HSE06-D3(BJ) single point of a molecule in the DFT code, with a search for lower electronic states, 2 runs (3 to 15 atoms): 21 to 31 s each on 8 vCPUs (AMD EPYC, Intel Xeon).", "rev-vdW-DF2 single point, with a search for lower electronic states, 3 runs (120 to 135 atoms): 61 to 112 s each on 16 vCPUs (AMD EPYC).", "optB88-vdW single point, with a search for lower electronic states, 3 runs (120 to 135 atoms): 51 to 98 s each on 16 vCPUs (AMD EPYC).", "HSE06-D3(BJ) single point, with a search for lower electronic states, 3 runs (120 to 135 atoms): 22 to 23 s each on one H200.", "rev-vdW-DF2 single points on 5 structures in the DFT code, with a search for lower electronic states (135 atoms): 329 s on 16 vCPUs (AMD EPYC).", "optB88-vdW single points on 5 structures in the DFT code, with a search for lower electronic states (135 atoms): 416 s on 16 vCPUs (AMD EPYC).", "HSE06-D3(BJ) single points on 5 structures in the DFT code, with a search for lower electronic states (135 atoms): 128 s on one H200.", "rev-vdW-DF2 single points on 3 structures in the DFT code, with a search for lower electronic states (135 atoms): 280 s on 16 vCPUs (AMD EPYC).", "optB88-vdW single points on 3 structures in the DFT code, with a search for lower electronic states (135 atoms): 229 s on 16 vCPUs (AMD EPYC).", "HSE06-D3(BJ) single points on 3 structures in the DFT code, with a search for lower electronic states (135 atoms): 97 s on one H200.", "r²SCAN+rVV10 force constants by finite differences in the DFT code, 13 runs (120 to 135 atoms): 180 to 1,366 s each on 16 vCPUs (AMD EPYC, Intel Xeon).", "r²SCAN+rVV10 force constants by finite differences in the DFT code, 2 runs (3 to 15 atoms): 48 to 478 s each on 8 vCPUs (AMD EPYC)."]}